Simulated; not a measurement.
{"formula": "TiNiSn", "space_group": "F-43m", "property": "the elastic constants, and the bulk, shear and Young's moduli, in HSE06", "method": {"name": "small strains in HSE06, starting from the crystal as relaxed in HSE06", "program": "dft", "run_in": "HSE06", "as_run": ["The DFT code strained the relaxed crystal in HSE06. Its stresses are corrected for a coarse k-mesh by runs of r²SCAN."], "in_general": "The crystal is relaxed in HSE06, with D3 dispersion if its ground state is in HSE06+D3 or has layers, chains or molecules, and strained slightly along each independent direction, in its magnetic order. Each cell's atoms are relaxed on a coarse k-mesh, and r²SCAN's change of stress on a fine one corrects for that, except in magnetic, correlated or nearly gapless insulators. The moduli are Hill's means at 0 K. The DFT code relaxes the crystal and each strained cell's atoms, and gives the stresses. Our own scripts combine them and fit the constants."}, "notes": ["The DFT code strained the relaxed crystal in HSE06. Its stresses are corrected for a coarse k-mesh by runs of r²SCAN."], "structure": {"cell": {"a": 5.884}, "sites": [["Ti", "4a", 0, 0, 0], ["Ni", "4c", 0.25, 0.25, 0.25], ["Sn", "4b", 0.5, 0.5, 0.5]], "relaxed_in": "HSE06", "starting_structure": "a calculated one from the Materials Project"}, "values": {"bulk_modulus_in_HSE06_in_GPa": 141, "shear_modulus_in_HSE06_in_GPa": 77, "Young's_modulus_in_HSE06_in_GPa": 195}, "notes_on_the_results": {"notes": ["Elastic constants in GPa (atoms relaxed under strains of about 1%): C₁₁ = 248, C₁₂ = 88.0, C₄₄ = 75.1.", "A polycrystal, by Hill's mean: bulk modulus 141 GPa, shear modulus 77.0 GPa, Young's modulus 195 GPa, Poisson's ratio 0.27.", "Held at the hybrid's lattice and not its own, and with its atoms relaxed, r²SCAN gives a bulk modulus of 144 GPa and a shear modulus of 78.5 GPa."]}, "run_times": {"this_calculation": ["r²SCAN relaxation in a fixed cell for the elastic constants, 3 runs (3 atoms, 1,024 k-points): from 6 s (1 step) to 41 s (5 steps) on 4 vCPUs (AMD EPYC), summing to 78 s.", "HSE06 relaxation in a fixed cell for the elastic constants, 2 runs (3 atoms, 6×6×6 k-mesh, 2 steps): 34 to 52 s each on 16 vCPUs (AMD EPYC).", "r²SCAN single point for the elastic constants, 4 runs (3 atoms): from 3 s (6×6×6 k-mesh) to 9 s (1,024 k-points) on 4 vCPUs (AMD EPYC), summing to 24 s.", "Together these used 30 vCPU-minutes."]}}